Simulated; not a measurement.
{"formula": "TiS3", "space_group": "Cmcm", "property": "Seebeck coefficient against doping and temperature", "of": {"carriers": "holes"}, "method": {"name": "Boltzmann equation at a constant relaxation time, on HSE06's bands with spin–orbit coupling, as our own script fitted them to its levels and r²SCAN's", "program": "The DFT code and BoltzTraP2 26.3.1", "known_error": "In our tests on 16 doped crystals with gaps under 1 eV in r²SCAN, it missed 66 measured coefficients by 20 μV/K in the median, and nine in ten by under 70. Our checks add no k-points between the lines that a note describes, so a value can occasionally be off by several times what they show, above all where many bands cross near an edge, as in a supercell."}, "notes": ["Each mass is that of one parabolic band with as many holes and the same conductivity or Seebeck coefficient. Those are of the holes alone, and count the undoped crystal's own among them.", "The values without an axis are for grains of all orientations side by side.", "While one sign of carrier conducts, the coefficient depends on how the relaxation time changes with energy, and not on its length. The second set of values has scattering in proportion to the density of states, which in doped crystals missed measurements by more, nearly always falling short, and sometimes had the wrong sign.", "Doping only moves the Fermi level in the static crystal's bands, which is crude at 10²¹ per cm³. Phonon drag and polarons are left out, and whether the crystal can be so doped or so heated isn't calculated."], "caution": "Some of these results are doubtful; see the notes after them.", "structure": {"cell": {"a": 4.993, "b": 17.749, "c": 3.404}, "sites": [["Ti", "4c", 0, 0.175, 0.25], ["S", "4c", 0, 0.7253, 0.25], ["S", "8g", 0.204, 0.9095, 0.25]], "relaxed_in": "r²SCAN+rVV10", "starting_structure": "a calculated one from the Alexandria database"}, "values": {"net_doping_per_cm3": [1e+18, 1e+19, 1e+20, 1e+21], "seebeck_coefficient_microvolt_per_K": {"300 K": [464, 270, 107, 56], "600 K": [560, 363, 179, 88], "900 K": [569, 430, 242, 116]}, "seebeck_coefficient_with_scattering_by_density_of_states_microvolt_per_K": {"300 K": [412, 219, 67, 15], "600 K": [500, 304, 123, 26], "900 K": [516, 356, 167, 42]}, "seebeck_coefficient_by_axis_microvolt_per_K": {"a": {"300 K": [467, 273, 110, 18], "600 K": [555, 358, 168, 36], "900 K": [581, 403, 209, 56]}, "b": {"300 K": [447, 251, 75, 49], "600 K": [520, 323, 134, 80], "900 K": [514, 383, 198, 116]}, "c": {"300 K": [465, 272, 108, 79], "600 K": [576, 380, 203, 119], "900 K": [561, 471, 288, 147]}}, "conductivity_over_relaxation_time_1e18_per_ohm_m_s": {"300 K": [0.044, 0.43, 4.1, 27], "600 K": [0.039, 0.39, 3.7, 28], "900 K": [0.038, 0.35, 3.4, 28]}, "conductivity_over_relaxation_time_by_axis_1e18_per_ohm_m_s": {"a": {"300 K": [0.075, 0.74, 7.2, 30], "600 K": [0.068, 0.68, 6.4, 30], "900 K": [0.06, 0.56, 5.3, 28]}, "b": {"300 K": [0.011, 0.11, 0.87, 2.7], "600 K": [0.0081, 0.08, 0.65, 2.8], "900 K": [0.0065, 0.059, 0.51, 2.8]}, "c": {"300 K": [0.045, 0.44, 4.2, 50], "600 K": [0.042, 0.42, 4.1, 52], "900 K": [0.048, 0.43, 4.4, 53]}}, "undoped_seebeck_coefficient_microvolt_per_K": {"600 K": 85, "900 K": 52}, "undoped_seebeck_coefficient_with_scattering_by_density_of_states_microvolt_per_K": {"600 K": 284, "900 K": 173}, "undoped_seebeck_coefficient_by_axis_microvolt_per_K": {"a": {"600 K": 617, "900 K": 433}, "b": {"600 K": -5, "900 K": -30}, "c": {"600 K": -295, "900 K": -180}}, "undoped_conductivity_over_relaxation_time_1e18_per_ohm_m_s": {"600 K": 0.00031, "900 K": 0.014}, "undoped_conductivity_over_relaxation_time_by_axis_1e18_per_ohm_m_s": {"a": {"600 K": 0.00036, "900 K": 0.016}, "b": {"600 K": 6.9e-05, "900 K": 0.0026}, "c": {"600 K": 0.00049, "900 K": 0.025}}, "undoped_carriers_of_each_sign_per_cm3": {"600 K": 4300000000000000.0, "900 K": 2.2e+17}, "fermi_level_below_the_valence_band_top_eV": {"300 K": [-0.07, -0.01, 0.09, 0.34], "600 K": [-0.21, -0.09, 0.06, 0.32], "900 K": [-0.36, -0.19, 0.01, 0.3]}, "conductivity_mass_in_electron_masses": {"300 K": [0.65, 0.65, 0.69, 1.0], "600 K": [0.71, 0.72, 0.76, 1.0], "900 K": [0.8, 0.8, 0.83, 1.0]}, "seebeck_mass_in_electron_masses": {"300 K": [0.8, 0.8, 0.84, 1.9], "600 K": [0.84, 0.84, 0.86, 1.6], "900 K": [0.94, 0.95, 0.99, 1.4]}, "highest_power_factor_over_relaxation_time_1e10_W_per_m_K2_s": {"300 K": 8.6, "600 K": 22, "900 K": 37}, "doping_at_that_power_factor_per_cm3": {"300 K": 1e+21, "600 K": 1e+21, "900 K": 1e+21}, "seebeck_coefficient_at_that_power_factor_microvolt_per_K": {"300 K": 56, "600 K": 88, "900 K": 116}, "with_a_coefficient_of_at_least_100_microvolt_per_K": {"highest_power_factor_over_relaxation_time_1e10_W_per_m_K2_s": {"300 K": 4.8, "600 K": 13}, "doping_at_that_power_factor_per_cm3": {"300 K": 7e+19, "600 K": 4e+20}, "seebeck_coefficient_at_that_power_factor_microvolt_per_K": {"300 K": 130, "600 K": 100}}, "gap_of_these_bands_eV": 1.0}, "ground_state": {"method": "r²SCAN+rVV10", "program": "dft", "energy_above_hull_meV_per_atom": 5, "magnetic_order": "none"}, "notes_on_the_results": {"notes": ["The bands are r²SCAN's, corrected by a fit to HSE06's own levels at 58 k-points. Near the edges the fit misses a point that is left out of it by about 5 meV, on average.", "The bands have a gap of 1.00 eV, against a gap of 0.41 eV in r²SCAN with spin–orbit coupling.", "Within 0.3 eV of their top, the valence bands have maxima at the zone-boundary point k = (0, 1, 0) (one valley). Here k is in the reciprocal axes of the conventional cell. Valleys with a barrier of under 15 meV between them count as one. Where two bands cross, the interpolation can make the crossing look like a valley.", "The sums count the calculated bands' states within 1.2 eV of the band edges, with BoltzTraP2's limit on the Fermi function's argument (fd._FD_XMAX) set to 60. For the second set, our script finds the mean squared velocity at each energy in bins of 0.005 meV, on up to eight randomly shifted k-meshes.", "BoltzTraP2 interpolated the bands from 303 k-points that symmetry leaves distinct, and misses further points near the edges by about 1 meV. The crystal's lattice planes lie up to 8.9 Å apart, so each k-point near a band edge was put on a line of 16 across the zone, at right angles to those planes. As a check, the sums were repeated with lines of half as many, and with a Fourier series that is smoother from one line to the next, each time with other random shifts. That changes the given tables of Seebeck coefficients and conductivities by 2% or less, with a coefficient's size taken as at least 86 μV/K and at most 500.", "The undoped crystal's own electrons and holes change the coefficient by 10 μV/K or more up to 10¹⁸ per cm³ at 900 K, and the second set's often at heavier doping and lower temperature too. Those values hang on the gap, and on giving electrons and holes the same relaxation time.", "The undoped values hang on the gap, and the coefficient above all on the assumption that electrons and holes have the same relaxation time. At 600 K they hold only for a perfect crystal, since a real one's defects can outnumber so few carriers. At 300 K so few carriers cross the gap that they aren't given.", "The highest power factor is sought among the dopings of 10¹⁷ to 10²¹ per cm³ that give the coefficient the carriers' own sign, and leave the Fermi level within 0.5 eV of the gap. At 300, 600 and 900 K it is still rising at one of those limits. At 300 and 600 K its coefficient is under 100 μV/K in size, so the carriers' own conduction of heat would leave a poor thermoelectric.", "The remaining notes are on the crystal's structure and ground state.", "The crystal lies 5 meV per atom above another structure of this formula, a measured one (COD 1520546) in space group P2_1/m.", "In r²SCAN+rVV10, a gap as narrow as this crystal's is often half the real one, or less."]}, "run_times": {"this_property": ["r²SCAN single point, 2 runs (8 atoms): 6 s (60 k-points) and 8 s (288 k-points) on 4 vCPUs (AMD EPYC).", "r²SCAN single point with band energies, 3 runs (8 atoms, 160 k-points): from 9 s (bands at 25 k-points) to 14 s (bands at 166 k-points) on 4 vCPUs (AMD EPYC), summing to 32 s.", "r²SCAN+SOC single point with band energies, 4 runs (8 atoms, 120 k-points): from 7 s (bands at 16 k-points) to 14 s (bands at 88 k-points) on 16 vCPUs (AMD EPYC), summing to 46 s.", "r²SCAN+SOC single point with band energies, 2 runs (8 atoms, 120 k-points, bands at 2 k-points): 12 to 14 s each on 4 vCPUs (AMD EPYC).", "Gaussian-process model of a hybrid's correction to the bands, 3 runs: 2 s each on 4 vCPUs (AMD EPYC), summing to 6 s.", "HSE06+SOC single point with band energies, 2 runs (8 atoms, 48 k-points, light settings): 65 s (bands at 23 k-points) and 66 s (bands at 19 k-points) on 16 vCPUs (AMD EPYC).", "r²SCAN+SOC single point with band energies (8 atoms, 120 k-points, bands at 122 k-points): 31 s on 16 vCPUs (Intel Xeon).", "BoltzTraP2, band interpolation and Boltzmann transport, 3 runs (8 atoms, 9 bands): from 16 s to 22 s (both of those: 303 irreducible k-points) on 4 vCPUs (AMD EPYC), summing to 57 s.", "BoltzTraP2, band interpolation and search for valleys (8 atoms, 9 bands, 187 irreducible k-points): 6 s on 4 vCPUs (AMD EPYC).", "Together these used 65 vCPU-minutes."]}}